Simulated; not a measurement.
{"formula": "ScAl2F9", "space_group": "P-3m1", "property": "refractive index and optical absorption", "method": {"name": "r²SCAN by independent particles, moved to HSE06's gap, without excitons, local fields, phonons or spin–orbit coupling", "program": "dft", "known_error": "In our tests on 54 crystals with direct gaps over 1.2 eV, it missed the refractive index measured below the gap by 3% on average, while Abbe numbers were about a quarter too high, and absorption near the edge was often only half the measured."}, "notes": ["The onsets rest on HSE06's gap, which is too narrow in such halides, and leave out excitons, which lower a real edge and so take back part of that error. In our tests on five, that gap lay from 1.5 eV under the measured edge of absorption to 0.3 above it.", "The remaining notes are on the crystal's structure and ground state.", "The gap of a halide in r²SCAN is typically 25 to 35% too narrow, by our tests."], "values": {"refractive_index_at_long_wavelengths": 1.37, "electronic_permittivity": 1.89, "refractive_index_at_589_nm": 1.38, "birefringence_at_long_wavelengths": 0.007, "birefringence_at_589_nm": 0.007, "abbe_number": 110, "onset_of_direct_absorption_at_1_per_μm_eV": 9.37, "onset_above_band_gap_eV": 0.05, "onset_of_direct_absorption_at_10_per_μm_eV": 9.49, "direct_absorption_at_589_nm_per_μm": 0, "efficiency_of_an_ideal_solar_cell_0.5_μm_thick_by_direct_absorption_percent": 0.0}, "structure": {"cell": {"a": 5.269, "c": 6.531}, "sites": [["Sc", "1a", 0, 0, 0], ["Al", "2d", "1/3", "2/3", 0.3471], ["F", "3f", 0.5, 0, 0.5], ["F", "6i", 0.1749, 0.8251, 0.1843]], "relaxed_in": "r²SCAN", "starting_structure": "a calculated one, made by putting other elements into a structure from the Materials Project or the Crystallography Open Database and relaxing it with the learned potential PET-OMat"}, "ground_state": {"method": "r²SCAN", "program": "dft", "energy_above_hull_meV_per_atom": 15, "magnetic_order": "none"}, "notes_on_the_results": {"notes": ["Every transition is moved up by 1.88 eV, which makes the least direct gap 9.35 eV, as in HSE06. The band gap in HSE06 is 9.32 eV, and without phonons nothing is absorbed between the two.", "The transition across r²SCAN's least direct gap, at M, is forbidden or nearly so: its Kane energy 2|p|²/m is under 0.01 eV. No transition at that point up to 3.0 eV higher has a mean Kane energy of 1 eV.", "The polarisations' onsets lie close together: their spread, from where one reaches 1 per μm to where all do, is 0.01 eV.", "Up to 16 eV, the mean ε₂, smoothed, has peaks of 1.8 at 10.1 eV, 1.2 at 12.1 eV and 2.1 at 13.8 eV."]}, "run_times": {"this_property": ["HSE06 single point with band energies (12 atoms, 36 k-points, bands at 3 k-points): 11 s on 16 vCPUs (AMD EPYC).", "r²SCAN single point with independent-particle optics, 2 runs (12 atoms, 135 k-points): 8 s (1 k-point for the optics, 32 empty bands) and 3.3 min (45 empty bands) on 4 vCPUs (AMD EPYC).", "Together these used 17 vCPU-minutes."]}}